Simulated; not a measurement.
{"formula": "Co2WAl", "space_group": "P4/mmm", "property": "magnetic moments under pressure", "method": {"name": "r²SCAN, from cells of slightly less and more volume with the shape and atoms relaxed, at 0 K", "program": "dft", "known_error": "In our tests of r²SCAN on three strongly magnetic metals, the net moment's fall with pressure was within 12% of the measured one in two of them, but three times too small in YFe₂, and in 29 crystals whose d ln m/d ln V was 1 or more, another meta-GGA found no magnetic order in half, and typically differed by a factor of two in the rest."}, "notes": ["The values leave out spin–orbit coupling.", "The remaining notes are on the crystal's structure and ground state.", "r²SCAN puts the magnetic metals Cr, Fe and Co too low in energy beside many of their compounds, so one that has been made can seem unstable, most of all where that element is among its competing phases.", "r²SCAN can give a metal moments that are too large, or that the real one lacks, and can choose the wrong order."], "structure": {"cell": {"a": 2.757, "c": 6.514}, "sites": [["Co", "2g", 0, 0, 0.267], ["W", "1c", 0.5, 0.5, 0], ["Al", "1d", 0.5, 0.5, 0.5]], "relaxed_in": "r²SCAN", "starting_structure": "a calculated one from the Alexandria database"}, "values": {"log_moment_slope_with_log_volume": 3.56, "hydrostatic_bulk_modulus_GPa": 181}, "ground_state": {"method": "r²SCAN", "program": "dft", "energy_above_hull_meV_per_atom": 65, "magnetic_order": "antiferromagnetic"}, "notes_on_the_results": {"notes": ["With 2% less and more volume (steps of 0.02 in ln V), and the shape and atoms relaxed, in the same magnetic order, the pressure changes by +3.75 and −3.48 GPa, which is a bulk modulus of 181 GPa. Each 1% of volume changes a by 0.39% and c by 0.21%.", "The integral of the spin density's size, which is 0.65 μB per atom, changes by −7.54% when squeezed and by +6.70% when stretched, so d ln m/d ln V is 3.56."]}, "run_times": {"this_property": ["r²SCAN relaxation in a fixed cell, 7 runs (8 atoms, 972 k-points, spin-polarised): from 12 s (1 step) to 24 s (3 steps) on 16 vCPUs, summing to 1.8 min."]}}